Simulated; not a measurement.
{"formula": "Cs3Ac2US6", "space_group": "C2/m", "property": "magnetic ordering temperature, exchange couplings and magnons", "method": {"name": "r²SCAN+rVV10 fit to collinear orders' energies, with a classical Monte Carlo", "program": "The DFT code and UppASD 6.0.2", "known_error": "Our tests had too few crystals with such spins to give its error."}, "notes": ["The couplings are from the energies of collinear orders, with the relaxed crystal held. 10 runs were made, in cells of up to 24 atoms. The k-meshes have 24 to 32 points.", "The Curie–Weiss temperature is much rougher than an ordering temperature, and can have the wrong sign where couplings compete.", "With the same couplings, quantum spins S would have mean-field and Curie–Weiss temperatures (S + 1)/S times as large as these classical ones.", "The remaining notes are on the crystal's structure and ground state.", "A partly filled 5f shell has several states in r²SCAN, and a calculation can end in one that is up to 0.1 eV per atom above the lowest, with another gap and another ranking of the magnetic orders.", "The ground state's moments on uranium are the spins alone, without the orbital moments that spin–orbit coupling brings. The real moments on uranium, and their order, may be quite different, or they may vanish.", "r²SCAN puts the filled 5f levels of uranium too high and the empty ones too low, so the real gap may be much wider than r²SCAN's.", "The ground state's two gaps alone don't show whether spin–orbit coupling has inverted the bands.", "With spin–orbit coupling a gap in r²SCAN+rVV10 is usually too narrow, unless the bands are inverted, so it needn't be nearer the real one than the gap without.", "r²SCAN+rVV10 can choose the wrong magnetic order, or give one to a crystal that really has none."], "caution": "Some of these results are doubtful; see the notes after them.", "structure": {"cell": {"a": 7.564, "b": 13.117, "c": 8.437, "beta": 107.46}, "sites": [["Cs", "2a", 0, 0, 0], ["Cs", "4g", 0, 0.3313, 0], ["Ac", "4h", 0, 0.1664, 0.5], ["U", "2d", 0, 0.5, 0.5], ["S", "4i", 0.2445, 0, 0.6925], ["S", "8j", 0.2236, 0.34, 0.6913]], "relaxed_in": "r²SCAN+rVV10", "starting_structure": "a calculated one from the Alexandria database"}, "values": {"neel_temperature_K": null}, "ground_state": {"method": "r²SCAN+rVV10", "program": "dft", "energy_above_hull_meV_per_atom": 10, "magnetic_order": "antiferromagnetic"}, "notes_on_the_results": {"notes": ["The fit is too poor for any of the figures below to be given as a value. Such a misfit comes from couplings of more than two spins, from orbitals that are filled differently in different orders, or from longer couplings than could be fitted.", "They are fitted to E = −Σ J e·e over pairs of unit vectors, so a positive J favours parallel spins. There are 3 couplings, out to 8.4 Å, which take in those of longer bonds. Of the couplings, 2 are too small to tell from none, and taken as none. The fit misses the energies by 1.7 meV per spin, where those energies span 7.1 meV per spin. The spins are U 3.0 μB, by the orders' net moments. Spin–orbit coupling is left out, and the functional describes the f moments of U badly, so what follows may be far from the truth.", "The chief couplings in meV, each with the first atom's number of such neighbours: U–U −2.27 (2 at 8.44 Å).", "All of one atom's couplings add up to: U −4.54 meV.", "Cooled in UppASD, the model ends in a spiral or canted state, 4.5 meV per spin below this order. In that state the U–U pairs at 8.44 Å that are parallel in this order have a mean cosine of −1.00.", "In a classical Monte Carlo (UppASD) it is disordered even at a twenty-fifth of the 18 K of mean field, so no ordering temperature or magnons are given. Its couplings of over a twentieth of the strongest join the spins only into chains. The Curie–Weiss temperature is −18 K for these classical spins."]}, "run_times": {"this_property": ["r²SCAN+rVV10 single point, 10 runs (24 atoms, spin-polarised): from 2.8 min (24 k-points) to 15 min (32 k-points) on 16 vCPUs, summing to 76 min.", "UppASD, classical Heisenberg Monte Carlo temperature scan with the model's ground state (2 spins and 2 couplings per cell, supercells of some thousands of spins): 8 s on 16 vCPUs (Intel Xeon).", "Together these used 20 vCPU-hours."]}}